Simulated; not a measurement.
{"formula": "SrLa2Y", "space_group": "R3m", "property": "a calculation that gave no result", "of": {"calculation": "magnetocrystalline anisotropy", "settings": {"functional": "r2SCAN", "self-consistent": false}}, "method": {"name": "magnetocrystalline anisotropy, for the crystal as relaxed in r²SCAN", "program": "dft"}, "notes": ["The remaining notes are on the crystal's structure and ground state.", "r²SCAN can give a metal moments that are too large, or that the real one lacks, and can choose the wrong order."], "caution": "The crystal's structure or ground state is in some doubt; see the notes after the results.", "structure": {"cell": {"a": 3.851, "c": 38.131}, "sites": [["Sr", "3a", 0, 0, 0], ["La", "3a", 0, 0, 0.2409], ["La", "3a", 0, 0, 0.4209], ["Y", "3a", 0, 0, 0.831]], "relaxed_in": "r²SCAN", "starting_structure": "a calculated one from the Alexandria database"}, "ground_state": {"method": "r²SCAN", "program": "dft", "energy_above_hull_meV_per_atom": 84, "magnetic_order": "ferromagnetic", "kind_of_order_is_decided_in_this_method": false}, "notes_on_the_results": {"notes": ["The anisotropy is not settled, since the spins' response to spin–orbit coupling could not be solved.", "The remaining notes are on the crystal's structure and ground state.", "The magnetic order is undecided, since the lowest states are too close to rank with confidence."]}, "run_times": {"this_calculation": ["r²SCAN single point with force-theorem magnetic anisotropy, stopped by an error (4 atoms, 256 k-points, spin-polarised): 81 s on 16 vCPUs (Intel Xeon)."]}}